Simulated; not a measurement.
{"subject": "Diffusion of one Co adatom on one layer of pseudomorphic Ni on Ru(0001)", "series": ["Adatoms on one layer of pseudomorphic Ni on Ru(0001), in which the adatom changes", "Co adatoms on Ru(0001), with a pseudomorphic cap beneath them, in which the cap changes"], "substrate": "The cell has Ni₁₆Ru₄₈ and one adatom, in 10.76 × 10.76 Å at 60°, and is 21.9 Å high. It was cut from the hcp crystal (a = 2.691 Å in PBEsol, and r²SCAN+rVV10's c/a of 1.577), with close-packed rows along x, and its lowest 32 atoms are held. The added element's arrangement is a chosen model, begun on the sites that continue the metal's own stacking, and wasn't compared with others, such as mixed, clustered or misfitted ones. The clean slab was relaxed in each semilocal method, also from one random shake, which found nothing lower by over 0.02 eV. No other reconstruction was tried, whatever the real face does.", "method": {"PBEsol": "Plane-wave PAW in the DFT code, with a cutoff of 420 eV (the middle of a smooth one), 3 × 3 k-points centred on Γ, Gaussian smearing of 0.15 eV extrapolated to zero, and a dipole correction. Spin is collinear, with a free moment. Each site and saddle is converged to 0.03 eV/Å on DFT's own forces, and each saddle's DFT curvature along its path is negative or nearly zero, unless a doubt says otherwise. Forces had an SCF tolerance of 1e-6 eV an atom, which is looser than the default. Each energy had the default, and the program's search for lower electronic states. In a magnetic slab that search keeps the order of the slab's moments.", "r²SCAN+rVV10": "Converged in the same way at its own lattice constant (+0.2%), with a cutoff of 510 eV. Its points began at PBEsol's, and it had no search of its own for other sites or paths.", "RPBE": "Converged in the same way at its own lattice constant (+1.6%), with a cutoff of 420 eV. Its points began at PBEsol's, and it had no search of its own for other sites or paths.", "search": "The learned potential PET-OMat-S v1.0.0, corrected to this case's 20 PBEsol points, proposed the structures. From 6 unlike places it found 2 sites and traced 2 paths between sites, and 2 exchanges with one surface atom, of which DFT followed the lowest if it came within about 0.6 eV of the hops. Every energy here is DFT's, but which sites a saddle joins, and the stability of each point in other directions, rest on that corrected potential.", "left_out": "The energies have no zero-point or thermal part, and no spin–orbit coupling. The cell is neutral, and the surface has no defects but those named."}, "known_errors": ["No measurement on a strained, capped, alloyed or partly covered metal was compared. Against 87 measured barriers on flat faces, mostly of metals, r²SCAN+rVV10's median error is 26% (0.08 eV), more often too high than too low, which misses our mark of 20%. Between cases that share an adatom or a substrate and differ by over 0.1 eV, it has the right order in 169 of 186 pairs, with a mean error of 47% of the mean difference. The measurements have errors too, and those of different laboratories sometimes differ severalfold. On the 67 that all three have, the median errors are 25% in r²SCAN+rVV10, 26% in PBEsol and 19% in RPBE.", "Against 26 measured adsorption energies of metal atoms, nearly all on metals, r²SCAN+rVV10's median error is 26% (0.53 eV; always guessing the measured median gives 15%), and it binds too strongly in 21. That misses our mark of 10%.", "A harder search from other starts, begun on another potential, was made for 24 random cases of this sort. It changed none of 31 barriers by over 0.03 eV, and 2 more had a value in only one of the searches. Rearranged structures are only met by chance, and it met one over 0.1 eV below the usual search's lowest in 1 of those cases. In one its lowest site was 1.6 eV (20%) higher.", "In 15 random cases on flat metals, two more layers with a finer k-mesh and more vacuum changed barriers by a mean of 0.01 eV (2% of their mean size) and at most 0.03 eV, and adsorption energies by a mean of 0.04 eV (1% or less of their mean size) and at most 0.14 eV. In 1 case the larger cell gave no barrier. In one more the two cells' lowest sites were unlike structures, 2.8 eV apart.", "In 11 random cases on flat metals, a wider cell changed barriers by a mean of 0.01 eV (3% of their mean size) and at most 0.07 eV, and adsorption energies by a mean of 0.04 eV (1% of their mean size) and at most 0.11 eV. In one more the two cells' lowest sites were unlike structures, 1.1 eV apart."], "meanings": "An adsorption energy is from the clean slab and the free atom, and is negative where the atom binds. A barrier for hopping is the highest saddle on the lowest route that was found from the adatom's lowest site to a copy of it, less that site's energy. A structure counts as rearranged, and not as a site, if an atom of the slab has left its place, or if the adatom lies over 2 Å below where it would touch the slab from above (by covalent radii). In an exchange the adatom takes a surface atom's place, and that atom becomes the adatom. Its barrier also counts from the lowest site.", "doubts": ["Some of these results are doubtful; see the notes after them."], "energies_eV": {"barrier for hopping, in the easiest direction": {"PBEsol": 0.374, "r²SCAN+rVV10": 0.207, "RPBE": 0.151}, "barrier for exchange with a surface atom": {"PBEsol": 0.422, "r²SCAN+rVV10": 0.415, "RPBE": 0.489}, "adsorption energy": {"PBEsol": -4.54, "r²SCAN+rVV10": -3.756, "RPBE": -3.134}}, "agreement_between_methods": ["The barrier for hopping spans 0.223 eV among these 3 methods, or 91% of their mean size.", "The adsorption energy spans 1.406 eV among these 3 methods, or 37% of their mean size.", "Of the easiest hop and exchange, the easiest hop is lower in PBEsol, r²SCAN+rVV10 and RPBE.", "They agree on the sign of each energy that more than one of them gives."], "rates_per_second": {"about": "At 25, 100, 250 and 400 °C, for crossing one copy of that saddle from the site that its barrier counts from, by transition-state theory with no tunnelling or recrossing. Every method takes PBEsol's prefactors, which treat the adatom alone, on a held slab, as a quantum harmonic oscillator. The prefactors haven't been checked against measurements, and an error of 0.1 eV in a barrier changes a rate 49-fold at 25 °C and 5.6-fold at 400 °C.", "hopping, in the easiest direction": {"prefactor": "5.1e12, 5.0e12, 4.9e12, 4.9e12 (from vibrations of 3.9, 6.6 and 6.6 THz at the site, and 5.7 and 6.0 THz across the saddle)", "note": "The barrier is under 3 kT from 400 °C in RPBE. The motion is then no longer by separate hops, and the rate is only a scale.", "PBEsol": "2.4e6, 4.4e7, 1.2e9, 7.8e9", "r²SCAN+rVV10": "1.6e9, 8.0e9, 5.0e10, 1.4e11", "RPBE": "1.4e10, 4.6e10, 1.7e11, 3.6e11", "fastest_over_slowest": "5.9e3, 1.0e3, 1.4e2, 47"}, "exchange with a surface atom": {"prefactor": "5.1e12, 5.0e12, 4.9e12, 4.9e12 (assumed to be that for hopping in the easiest direction, so these rates may be tenfold off or more)", "PBEsol": "3.7e5, 1.0e7, 4.2e8, 3.4e9", "r²SCAN+rVV10": "4.9e5, 1.2e7, 5.0e8, 3.8e9", "RPBE": "2.7e4, 1.2e6, 9.6e7, 1.1e9", "fastest_over_slowest": "18, 10, 5.2, 3.6"}}, "routes_in_PBEsol": {"barrier for hopping, in the easiest direction": "Routes of this height span the whole plane. On the corrected potential one of them has 2 moves, of 1.7 and 1.7 Å, and advances by (-1.4, 2.3) Å.", "barrier for exchange with a surface atom": "On the corrected potential the Ni atom that is pushed out ends 2.7 Å from where the adatom was."}, "sites_and_saddles_in_PBEsol": {"lowest site": {"place": "an hcp hollow (above an atom of the second layer)", "nearest_neighbours_A": "3 Ni at 2.16, 1 Ru at 2.56", "height_over_the_clean_slab's_outermost_atom_A": 0.66, "most_displaced_atom_of_the_slab": "Ni, by 0.52 Å", "adatom's_Bader_charge_e": 0.1, "adatom's_Hirshfeld_moment_muB_along_the_top_layer's": 1.78, "change_in_the_work_function_eV": 0.05, "atoms_around_the_adatom_A": "Co 0.00 0.00 0.00; Ni 1.79 -1.04 -0.61; Ni -1.79 -1.03 -0.61; Ni 0.00 2.07 -0.61; Ru 0.00 0.00 -2.56; Ni 2.66 1.53 -0.63; Ni 0.00 -3.07 -0.63; Ni -2.66 1.53 -0.63; Ru 2.71 0.01 -2.63; Ru 1.36 2.34 -2.63; Ru 1.35 -2.35 -2.63; Ru -1.36 2.34 -2.63; Ru -1.35 -2.35 -2.63; Ru -2.71 0.01 -2.63"}, "saddle of the hop": {"energy_over_the_lowest_site_eV": 0.374, "place": "0.2 Å from a bridge", "nearest_neighbours_A": "2 Ni at 2.16, 1 Ni at 2.46", "height_over_the_clean_slab's_outermost_atom_A": 1.45, "most_displaced_atom_of_the_slab": "Ni, by 0.25 Å", "adatom's_Bader_charge_e": 0.12, "adatom's_Hirshfeld_moment_muB_along_the_top_layer's": 2.17, "change_in_the_work_function_eV": -0.23, "adatom's_rough_share_of_the_motion_along_the_path": 0.82, "atoms_around_the_adatom_A": "Co 0.00 0.00 0.00; Ni -0.95 1.29 -1.45; Ni 0.64 -1.47 -1.45; Ni 1.76 1.02 -1.38; Ni -2.05 -1.18 -1.39; Ru -0.84 -0.48 -3.41; Ni 0.50 3.41 -1.43; Ni 3.21 -1.27 -1.44; Ru 1.86 -0.49 -3.43; Ru 0.51 1.85 -3.43; Ni -0.83 -3.61 -1.44; Ni -3.54 1.09 -1.44"}, "saddle of the exchange": {"energy_over_the_lowest_site_eV": 0.422, "nearest_neighbours_A": "1 Ni at 2.11, 1 Ni at 2.17, 1 Ni at 2.29, 1 Ru at 2.42, 1 Ru at 2.59", "height_over_the_clean_slab's_outermost_atom_A": 0.14, "most_displaced_atom_of_the_slab": "Ni, by 1.14 Å, with its neighbours 1 Co at 2.11, 1 Ni at 2.18, 1 Ni at 2.34, 1 Ru at 2.42, 1 Ni at 2.62, 1 Ru at 2.68 Å", "adatom's_Bader_charge_e": 0.08, "adatom's_Hirshfeld_moment_muB_along_the_top_layer's": 1.72, "change_in_the_work_function_eV": 0.1, "adatom's_rough_share_of_the_motion_along_the_path": 0.28, "atoms_around_the_adatom_A": "Co 0.00 0.00 0.00; Ni 2.11 0.08 0.03; Ni -2.07 0.66 0.00; Ni -0.35 -2.26 -0.08; Ru -0.33 1.14 -2.11; Ru 1.02 -1.19 -2.06; Ni -0.39 2.69 -0.13; Ru -1.67 -1.16 -2.06; Ni 2.38 -2.25 -0.08; Ru 2.37 1.14 -2.13; Ni 2.45 2.68 -0.13; Ni -3.03 -2.01 -0.12; Ru -3.03 1.16 -2.14; Ru -0.33 -3.54 -2.13; Ni -3.05 2.83 -0.14; Ru 1.02 3.47 -2.10"}, "end of the exchange": {"nearest_neighbours_A": "1 Ni at 2.15, 2 Ni at 2.36, 2 Ru at 2.42, 2 Ni at 2.68, 1 Ru at 2.79", "height_over_the_clean_slab's_outermost_atom_A": 0.0, "most_displaced_atom_of_the_slab": "Ni, by 1.70 Å, with its neighbours 1 Co at 2.15, 2 Ni at 2.19, 1 Ru at 2.63 Å", "place": "in the place of the atom that it pushed out", "adatom's_Bader_charge_e": 0.06, "adatom's_Hirshfeld_moment_muB_along_the_top_layer's": 1.57, "change_in_the_work_function_eV": 0.06, "atoms_around_the_adatom_A": "Co 0.00 0.00 0.00; Ni -1.75 1.01 0.73; Ni 0.97 -2.16 0.02; Ni 2.35 0.24 0.02; Ru 0.94 1.03 -1.98; Ru -0.42 -1.33 -1.98; Ni -1.77 -2.02 0.03; Ni 0.86 2.54 0.03; Ru -1.77 1.03 -1.89; Ru 2.26 -1.31 -1.97; Ni -1.77 3.09 0.05; Ni -3.56 -0.01 0.05; Ru -3.12 -1.32 -1.97; Ru -0.42 3.36 -1.98; Ru -0.42 0.24 -4.04; Ni 3.61 -2.08 0.01"}, "other site 1": {"energy_over_the_lowest_site_eV": 0.239, "place": "an fcc hollow (above no atom of the second layer)", "nearest_neighbours_A": "3 Ni at 2.19", "height_over_the_clean_slab's_outermost_atom_A": 1.32, "most_displaced_atom_of_the_slab": "Ni, by 0.22 Å", "adatom's_Bader_charge_e": 0.13, "adatom's_Hirshfeld_moment_muB_along_the_top_layer's": 2.11, "change_in_the_work_function_eV": -0.17, "atoms_around_the_adatom_A": "Co 0.00 0.00 0.00; Ni 1.53 0.89 -1.29; Ni 0.00 -1.77 -1.29; Ni -1.53 0.88 -1.29; Ni 2.66 -1.54 -1.30; Ni -2.66 -1.54 -1.30; Ni 0.00 3.07 -1.30; Ru 1.35 -0.78 -3.28; Ru -1.35 -0.78 -3.28; Ru 0.00 1.55 -3.28"}}, "clean_surface": {"work_function_eV": {"PBEsol": 4.9, "r²SCAN+rVV10": 4.56, "RPBE": 4.54}, "top_layer's_d_band_centre_from_the_Fermi_level_eV": {"PBEsol": {"Ni": -1.23}}, "largest_Hirshfeld_moment_of_an_atom_muB": {"PBEsol": 0.25, "r²SCAN+rVV10": 0.83, "RPBE": 0.46}}, "free_atom": {"moment_muB": {"PBEsol": 3.0, "r²SCAN+rVV10": 3.0, "RPBE": 3.0}}, "notes_on_the_results": {"doubts": ["At the lowest site the atom lies at least partly within the top layer, so it is no ordinary adatom, and a hop's barrier includes its climb out.", "For the clean slab, the program warned in r²SCAN+rVV10 that it couldn't confirm the electronic state as the lowest."]}, "run_times": ["r²SCAN+rVV10 relaxation of a bulk metal in the DFT code (2 atoms): 12 s on 8 vCPUs (AMD EPYC).", "r²SCAN+rVV10 relaxation of a clean slab (64 atoms): 587 s on 16 vCPUs (AMD EPYC).", "PBEsol relaxation of a bulk metal in the DFT code (2 atoms): 8 s on 8 vCPUs (AMD EPYC).", "PBEsol relaxation of a clean slab, 2 runs (64 atoms): 59 to 303 s each on 16 vCPUs (AMD EPYC).", "search for sites and paths on the learned potential PET-OMat-S v1.0.0 (65 atoms): 118 s on 8 vCPUs (AMD EPYC).", "PBEsol single points that steer the search in the DFT code, 5 runs (65 atoms): 508 to 1,228 s each on 16 vCPUs (Intel Xeon, Intel Xeon 6975P-C).", "search for sites and paths on the learned potential PET-OMat-S v1.0.0, corrected to the DFT points so far, 3 runs (65 atoms): 133 to 164 s each on 8 vCPUs (AMD EPYC, Intel Xeon).", "PBEsol points that settle a minimum, and its search for lower states, in the DFT code, 3 runs (65 atoms): 570 to 899 s each on 16 vCPUs (AMD EPYC, AMD EPYC 9755, Intel Xeon).", "PBEsol points that settle a saddle, and its search for lower states, in the DFT code, 2 runs (65 atoms): 459 to 721 s each on 16 vCPUs (AMD EPYC, Intel Xeon).", "PBEsol single point of a clean slab, with the search for lower states, in the DFT code (64 atoms): 292 s on 16 vCPUs (AMD EPYC).", "PBEsol states of a free atom in the DFT code (1 atoms): 26 s on 8 vCPUs (AMD EPYC).", "PBEsol single points for the adatom's vibrations in the DFT code, 2 runs (65 atoms): 700 to 830 s each on 16 vCPUs (Intel Xeon).", "r²SCAN+rVV10 single point of a clean slab, with the search for lower states, in the DFT code (64 atoms): 541 s on 16 vCPUs (AMD EPYC).", "r²SCAN+rVV10 states of a free atom in the DFT code (1 atoms): 152 s on 8 vCPUs (AMD EPYC).", "r²SCAN+rVV10 points that settle a minimum, and its search for lower states, in the DFT code, 2 runs (65 atoms): 1,001 to 1,568 s each on 16 vCPUs (Intel Xeon, Intel Xeon 6975P-C).", "r²SCAN+rVV10 points that settle a saddle, and its search for lower states, in the DFT code, 2 runs (65 atoms): 1,624 to 1,746 s each on 16 vCPUs (AMD EPYC, Intel Xeon).", "RPBE relaxation of a bulk metal in the DFT code (2 atoms): 8 s on 8 vCPUs (AMD EPYC).", "RPBE relaxation of a clean slab, 2 runs (64 atoms): 37 to 216 s each on 16 vCPUs (AMD EPYC).", "RPBE single point of a clean slab, with the search for lower states, in the DFT code (64 atoms): 198 s on 16 vCPUs (AMD EPYC).", "RPBE states of a free atom in the DFT code (1 atoms): 30 s on 8 vCPUs (AMD EPYC).", "RPBE points that settle a minimum, and its search for lower states, in the DFT code, 2 runs (65 atoms): 454 to 1,122 s each on 16 vCPUs (AMD EPYC, Intel Xeon).", "RPBE points that settle a saddle, and its search for lower states, in the DFT code, 2 runs (65 atoms): 555 to 1,161 s each on 16 vCPUs (Intel Xeon 6975P-C, Intel Xeon Platinum 8488C)."]}